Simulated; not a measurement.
{"material": "amorphous Ge₃₈Sb₂₇Se₃₅", "family": "selector and phase-change alloys", "design": {"base": "Ge", "second": "Sb", "second_percent": 27, "third": "Se", "third_percent": 35, "fourth": null, "fourth_percent": 0}, "nominal_atomic_percent": {"Ge": 38.0, "Sb": 27.0, "Se": 35.0}, "method": "One cell of this glass, which learned potentials quenched from the melt and DFT then relaxed. One cell's values scatter about the glass's. The melts were cooled under a load, which was chosen to bring six trial glasses near their measured densities. So fast a quench leaves more disorder than a real glass has, and the composition may really crystallise or unmix. VASP then calculated the cells in r²SCAN+rVV10 at one k-point, without spin. A cell counts as relaxed if no force is over 0.15 eV/Å. A learned potential proposes how the ions follow a strain or a field, and directions in which it slides are pinned. That can leave one cell's modulus a fifth too high. The moduli are Voigt's averages, an upper bound. Neighbours are counted within 0.4 Å of the sum of their covalent radii but not across four-membered rings, and their means are over the atoms. The mean bond length averages each kind of bond's median. The formation energy is from the elements' crystals and molecules, whose runs had their own cutoff and k-meshes, with no correction. The electrons' responses are plain r²SCAN's. The spectrum is of independent electrons on a finer mesh, with the empty bands raised by HSE06's shift. Tauc's line is fitted where α is 100,000 to 400,000 per cm. The index is at 1550 nm, from that spectrum alone. The index leaves out the defects' absorption, below the Tauc gap or under 0.25 eV in r²SCAN. A nearly gapless cell's index can be a fifth from the others'.", "check_against_measurements": {"summary": "Against measurements on chalcogenide films and glasses, this method's mean error, and its root-mean-square error in a change, were: density 3% low and 4% (32 cases, and 1 with no value); Young's modulus 14% low and 20% (32 cases); index 7% high and 11% (18 cases); dielectric constant κ 4% high and 24% (8 cases, and 2 with no value); Tauc gap 22% low and 29% (27 cases). Over amorphous materials of all sorts, they were 1% high and 2% for 50 bond lengths, and 1% high and 13% for 53 coordination numbers. Between like materials the Tauc gap did no better than predicting no change. There were too few cases to judge dielectric constant κ. No formation energy or thermal conductivity was compared.", "properties": {"density": {"bar": "met", "least_change_taken_as_resolved": "10%"}, "Young's modulus": {"bar": "missed, with an error in a change of 20%, against a bar of 13% and 44% for predicting no change", "least_change_taken_as_resolved": "22%"}, "refractive index": {"bar": "missed, with an error in a change of 11%, against a bar of 3.5% and 22% for predicting no change", "least_change_taken_as_resolved": "13%"}, "mean bond length": {"bar": "missed, with an error in a change of 2.7% among films, against a bar of 2% and 22% for predicting no change", "least_change_taken_as_resolved": "4%"}, "mean coordination number": {"bar": "missed, with an error in a change of 13% (15% among films), against a bar of 10% and 69% for predicting no change", "least_change_taken_as_resolved": "17%"}}, "failed": {"Tauc gap, between like materials": "an error in a change of 29%, against a bar of 9% and 24% for predicting no change"}}, "atoms_in_the_cell": {"Ge": 39, "Sb": 28, "Se": 36}, "density_g_per_cm3": 5.296, "youngs_modulus_gpa": 36.012, "mean_coordination": 3.146, "mean_bond_length_angstrom": 2.589, "formation_energy_ev_per_atom": -0.037, "bulk_modulus_gpa": 27.341, "shear_modulus_gpa": 14.062, "failures": [], "structure_from_the_learned_potential": {"cubic_cell_side_angstrom": 14.134, "positions_angstrom": {"Ge": [[0.53, 12.133, 2.109], [2.172, 9.838, 6.653], [1.975, 4.399, 12.517], [10.969, 5.66, 5.721], [5.808, 13.917, 12.564], [8.651, 11.228, 12.867], [1.692, 2.889, 2.546], [8.75, 7.247, 1.805], [5.734, 3.77, 11.29], [11.164, 3.898, 11.999], [7.474, 7.515, 13.793], [9.878, 13.872, 6.966], [4.98, 10.073, 12.101], [2.695, 13.369, 9.812], [9.393, 13.829, 10.309], [3.453, 0.388, 11.86], [3.34, 5.608, 0.122], [11.903, 11.107, 10.768], [10.53, 12.624, 12.114], [12.295, 2.139, 5.552], [13.12, 12.141, 8.794], [5.215, 6.824, 6.062], [1.794, 0.531, 13.727], [7.322, 9.436, 4.5], [5.762, 8.889, 7.443], [6.555, 2.375, 1.775], [8.613, 5.098, 3.116], [11.219, 7.928, 12.662], [0.536, 2.63, 13.396], [2.816, 7.539, 6.039], [11.439, 12.667, 3.668], [3.452, 2.833, 11.193], [12.182, 6.067, 11.347], [2.508, 2.868, 8.917], [7.906, 13.332, 4.537], [2.458, 0.656, 7.815], [0.515, 5.958, 11.12], [13.149, 7.701, 7.375], [1.155, 0.145, 4.561]], "Sb": [[4.423, 11.227, 7.045], [6.066, 0.875, 8.902], [7.861, 12.751, 8.356], [0.71, 5.92, 6.388], [2.967, 5.207, 2.74], [9.585, 4.567, 14.069], [10.231, 3.083, 2.334], [7.369, 2.917, 7.365], [11.808, 0.12, 13.848], [3.127, 0.691, 1.909], [7.594, 11.257, 1.224], [0.378, 4.479, 8.859], [5.017, 2.96, 5.559], [9.553, 3.414, 9.905], [7.498, 1.565, 11.309], [6.169, 5.063, 8.989], [5.532, 5.932, 12.83], [0.285, 9.754, 8.454], [2.105, 8.537, 3.606], [12.808, 1.834, 11.705], [2.733, 10.461, 1.26], [1.448, 8.511, 10.914], [5.691, 8.037, 10.064], [8.84, 8.803, 11.677], [2.343, 8.042, 13.836], [11.185, 6.879, 8.99], [0.332, 6.448, 2.859], [11.651, 4.219, 7.916]], "Se": [[11.178, 0.546, 8.922], [12.85, 0.484, 3.568], [8.021, 9.359, 6.748], [0.786, 10.438, 4.785], [0.454, 13.141, 10.503], [12.869, 9.673, 12.512], [12.439, 11.027, 2.268], [6.181, 11.496, 4.042], [5.758, 7.807, 3.84], [13.734, 3.149, 1.361], [3.284, 7.27, 9.5], [8.397, 2.0, 0.325], [5.823, 9.253, 0.229], [0.405, 14.025, 6.896], [6.368, 4.612, 2.537], [3.663, 11.217, 9.577], [6.298, 0.974, 3.698], [6.698, 11.84, 11.439], [11.02, 11.98, 5.909], [12.028, 4.258, 4.041], [4.622, 2.281, 0.364], [9.393, 13.286, 2.518], [0.044, 12.949, 13.854], [5.938, 13.226, 0.707], [10.992, 7.049, 0.816], [4.093, 0.515, 6.077], [3.736, 4.302, 7.502], [8.418, 5.647, 10.439], [1.153, 2.635, 4.832], [11.674, 7.946, 5.477], [0.057, 7.127, 0.358], [9.8, 1.616, 5.524], [3.08, 11.372, 12.832], [9.286, 9.188, 3.137], [10.259, 9.922, 9.566], [8.595, 5.597, 5.433]]}}, "structure_relaxed_by_dft": {"cubic_cell_side_angstrom": 14.176, "positions_angstrom": {"Ge": [[0.52, 12.086, 2.178], [2.071, 9.873, 6.687], [2.039, 4.447, 12.576], [10.741, 5.644, 5.822], [5.821, 13.92, 12.547], [8.749, 11.266, 12.94], [1.72, 2.85, 2.594], [8.799, 7.344, 1.804], [5.752, 3.755, 11.343], [11.328, 3.909, 12.102], [7.582, 7.505, 13.767], [9.886, 13.89, 6.97], [5.059, 10.055, 12.138], [2.695, 13.426, 9.853], [9.415, 13.841, 10.358], [3.465, 0.379, 11.897], [3.412, 5.64, 0.139], [11.963, 11.206, 10.792], [10.63, 12.712, 12.213], [12.336, 2.096, 5.61], [13.149, 12.237, 8.745], [5.169, 6.89, 6.051], [1.845, 0.518, 13.791], [7.259, 9.508, 4.496], [5.683, 8.977, 7.461], [6.668, 2.35, 1.654], [8.587, 5.155, 3.055], [11.288, 7.963, 12.736], [0.622, 2.641, 13.436], [2.731, 7.573, 6.016], [11.445, 12.679, 3.672], [3.465, 2.83, 11.26], [12.33, 6.099, 11.465], [2.554, 2.921, 8.971], [7.892, 13.351, 4.521], [2.529, 0.703, 7.857], [0.599, 5.992, 11.122], [13.141, 7.646, 7.335], [1.174, 0.147, 4.56]], "Sb": [[4.338, 11.322, 7.0], [6.071, 0.892, 8.881], [7.842, 12.801, 8.391], [0.695, 5.863, 6.421], [2.989, 5.176, 2.768], [9.69, 4.611, 14.125], [10.265, 3.124, 2.392], [7.445, 2.957, 7.402], [11.934, 0.197, 13.965], [3.183, 0.646, 1.949], [7.585, 11.257, 1.21], [0.374, 4.433, 8.954], [5.086, 3.12, 5.644], [9.602, 3.494, 10.086], [7.466, 1.54, 11.316], [6.285, 5.098, 9.078], [5.577, 5.983, 12.792], [0.139, 9.724, 8.47], [1.926, 8.559, 3.606], [12.933, 1.805, 11.748], [2.719, 10.383, 1.275], [1.412, 8.589, 10.872], [5.674, 8.099, 10.091], [8.956, 8.874, 11.662], [2.277, 8.026, 13.844], [11.292, 6.888, 9.113], [0.32, 6.309, 2.867], [11.541, 4.278, 8.029]], "Se": [[11.169, 0.531, 8.951], [12.887, 0.442, 3.609], [7.958, 9.41, 6.745], [0.529, 10.382, 4.863], [0.476, 13.007, 10.537], [12.945, 9.703, 12.488], [12.409, 11.065, 2.217], [6.128, 11.562, 3.99], [5.669, 7.898, 3.821], [13.808, 3.002, 1.378], [3.275, 7.34, 9.449], [8.544, 2.041, 0.199], [5.88, 9.246, 0.186], [0.51, 13.996, 6.936], [6.405, 4.616, 2.277], [3.79, 11.338, 9.551], [6.528, 1.151, 3.699], [6.784, 11.842, 11.496], [10.995, 11.97, 5.913], [11.965, 4.275, 4.165], [4.615, 2.265, 0.409], [9.41, 13.303, 2.514], [0.081, 12.992, 13.911], [6.04, 13.303, 0.667], [11.081, 7.14, 0.903], [4.179, 0.627, 6.099], [3.809, 4.405, 7.594], [8.505, 5.779, 10.515], [1.116, 2.626, 4.879], [11.558, 7.898, 5.506], [0.092, 6.834, 0.305], [9.839, 1.57, 5.496], [3.176, 11.328, 12.856], [9.266, 9.274, 3.194], [10.208, 10.147, 9.563], [8.394, 5.603, 5.389]]}}, "run_times": ["melt and quench on a learned NEP in LAMMPS, and an anneal on PET-MAD-S 1.6, 6 runs (97 to 103 atoms): 884 to 1,270 s each on 4 vCPUs (AMD EPYC).", "r²SCAN+rVV10 relaxation in VASP, 6 runs (97 to 103 atoms): 496 to 1,833 s each on 16 vCPUs (AMD EPYC, Intel Xeon).", "r²SCAN response to a field in VASP, with no result, 3 runs: 51 to 5,149 s each on 16 vCPUs (AMD EPYC, Intel Xeon).", "r²SCAN+rVV10 elastic constants in VASP, 6 runs (97 to 103 atoms): 599 to 1,371 s each on 16 vCPUs (AMD EPYC).", "HSE06 levels in VASP, 4 runs (97 to 103 atoms): 167 to 191 s each on 16 vCPUs (AMD EPYC, Intel Xeon).", "r²SCAN optical spectrum in VASP, 4 runs (97 to 103 atoms): 316 to 475 s each on 16 vCPUs (AMD EPYC, Intel Xeon).", "r²SCAN response to a field in VASP (103 atoms): 2,357 s on 16 vCPUs (AMD EPYC).", "r²SCAN+rVV10 force constants in VASP (103 atoms): 445 s on 16 vCPUs (AMD EPYC)."]}